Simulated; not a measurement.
{"series": "Monolayers with Pd on the site of an anion", "what_changes": "the host", "about": "These values are gathered from the members' own records, and the series may have further members that aren't given here. A pair of members is compared in the methods that have both. The methods disagree on it if two put it in opposite orders, each by more than any stated margin, and it's otherwise too close to tell if one is within that margin. Signs are counted likewise. A percentage is null where the mean size is within the margin. Agreement between methods doesn't show that they're right.", "quantities": [{"quantity": "the neutral defect's formation energy, with every element from its own phase, in eV", "methods_and_checks": ["Plane-wave DFT, of single defects or pairs in free-standing monolayers, in cells of 72 to 252 sites at Γ, with no spin–orbit coupling. Each charge's lowest shape and spin was searched for, and charged cells are corrected to a lone defect. HSE06, r²SCAN+rVV10 and rev-vdW-DF2 are relaxed on their own lattices. The screened hybrid, whose exact exchange follows the sheet's screening, is a single point on HSE06's structure. X_Y is X on a site of Y, v a vacancy, ad an adatom and i an interstitial. The levels missed their lab check, by about 15% of the gap against 12 that were measured on substrates, and ordered those no better than chance. HSE06's type of doping was right in 24 of 26 cases. No formation energy was checked against a measurement."], "members": [{"member": "Pd_S in MoS₂", "note": "Its reservoir is a metal that HSE06 suits poorly.", "HSE06": 2.38, "r²SCAN+rVV10": 2.84, "rev-vdW-DF2": 2.68}, {"member": "Pd_S in WS₂", "note": "Its reservoir is a metal that HSE06 suits poorly.", "HSE06": 2.47, "r²SCAN+rVV10": 2.93, "rev-vdW-DF2": 2.75}, {"member": "Pd_Se in WSe₂", "note": "Its reservoir is a metal that HSE06 suits poorly.", "HSE06": 2.27, "r²SCAN+rVV10": 2.66, "rev-vdW-DF2": 2.42}, {"member": "Pd_Se in MoSe₂", "note": "Its reservoir is a metal that HSE06 suits poorly.", "HSE06": 2.29, "r²SCAN+rVV10": 2.69, "rev-vdW-DF2": 2.44}, {"member": "Pd_Te in MoTe₂", "note": "Its reservoir is a metal that HSE06 suits poorly.", "HSE06": 1.93, "r²SCAN+rVV10": 2.26, "rev-vdW-DF2": 2.01}, {"member": "Pd_N in h-BN", "note": "Its reservoir is a metal that HSE06 suits poorly.", "HSE06": 6.84, "r²SCAN+rVV10": 7.31, "rev-vdW-DF2": 6.92}, {"member": "Pd_Se in InSe", "note": "Its reservoir is a metal that HSE06 suits poorly.", "HSE06": 1.88, "r²SCAN+rVV10": 2.32, "rev-vdW-DF2": 1.97}, {"member": "Pd_S in HfS₂", "note": "Its reservoir is a metal that HSE06 suits poorly.", "HSE06": 2.67, "r²SCAN+rVV10": 3.11, "rev-vdW-DF2": 2.72}, {"member": "Pd_S in ZrS₂", "note": "Its reservoir is a metal that HSE06 suits poorly.", "HSE06": 2.67, "r²SCAN+rVV10": 3.13, "rev-vdW-DF2": 2.75}, {"member": "Pd_Se in HfSe₂", "note": "Its reservoir is a metal that HSE06 suits poorly. The defect overlaps its images, so this value depends on the cell's size. In r²SCAN+rVV10 it moves by +0.15 eV from Γ to the zone's boundary.", "HSE06": 2.27, "r²SCAN+rVV10": 2.63, "rev-vdW-DF2": 2.19}, {"member": "Pd_Se in ZrSe₂", "note": "Its reservoir is a metal that HSE06 suits poorly. The defect overlaps its images, so this value depends on the cell's size. In r²SCAN+rVV10 it moves by +0.15 eV from Γ to the zone's boundary.", "HSE06": 2.31, "r²SCAN+rVV10": 2.71, "rev-vdW-DF2": 2.26}, {"member": "Pd_Se in PtSe₂", "note": "Its reservoir is a metal that HSE06 suits poorly. The defect overlaps its images, so this value depends on the cell's size. In r²SCAN+rVV10 it moves by +0.20 eV from Γ to the zone's boundary.", "HSE06": 1.25, "r²SCAN+rVV10": 1.58, "rev-vdW-DF2": 1.43}, {"member": "Pd_S in PtS₂", "note": "Its reservoir is a metal that HSE06 suits poorly.", "HSE06": 1.26, "r²SCAN+rVV10": 1.65, "rev-vdW-DF2": 1.56}, {"member": "Pd_S in SnS₂", "note": "Its reservoir is a metal that HSE06 suits poorly.", "HSE06": 1.44, "r²SCAN+rVV10": 1.91, "rev-vdW-DF2": 1.61}, {"member": "Pd_Se in SnSe₂", "note": "Its reservoir is a metal that HSE06 suits poorly. At the charge 0 the same atoms were 1.0 eV lower as another defect, in HSE06, which isn't counted.", "HSE06": 1.18, "r²SCAN+rVV10": 1.59, "rev-vdW-DF2": 1.24}, {"member": "Pd_Se in PdSe₂", "note": "Its reservoir is a metal that HSE06 suits poorly.", "HSE06": 1.86, "r²SCAN+rVV10": 2.13, "rev-vdW-DF2": 1.95}, {"member": "Pd_Se in GaSe", "note": "Its reservoir is a metal that HSE06 suits poorly. At the charge 0 the same atoms were 0.1 eV lower as another defect, in HSE06, which isn't counted.", "HSE06": 1.8, "r²SCAN+rVV10": 2.18, "rev-vdW-DF2": 1.84}, {"member": "Pd_S in GaS", "note": "Its reservoir is a metal that HSE06 suits poorly. At the charge 0 the same atoms were 0.1 eV lower as another defect, in HSE06, which isn't counted.", "HSE06": 1.96, "r²SCAN+rVV10": 2.42, "rev-vdW-DF2": 2.12}, {"member": "Pd_Se in SnSe", "note": "Its reservoir is a metal that HSE06 suits poorly.", "HSE06": 0.8, "r²SCAN+rVV10": 1.11, "rev-vdW-DF2": 0.89}, {"member": "Pd_S in PdS₂", "note": "Its reservoir is a metal that HSE06 suits poorly.", "HSE06": 1.83, "r²SCAN+rVV10": 2.14, "rev-vdW-DF2": 2.0}], "agreement": {"margin": 0.1, "all methods": {"on_each_member's_sign": {"agree": 20, "disagree": 0}, "on_each_pair's_order": {"agree": 158, "disagree": 0, "too_close_to_tell": 32}}, "r²SCAN+rVV10 against HSE06": {"on_each_member's_sign": {"agree": 20, "disagree": 0}, "on_each_pair's_order": {"agree": 164, "disagree": 0, "too_close_to_tell": 26}, "mean_difference": 0.397, "mean_absolute_difference_as_percent_of_the_mean_size": 18.3, "mean_absolute_difference_in_changes_between_members_as_percent_of_their_mean_size": 6.8}, "rev-vdW-DF2 against HSE06": {"on_each_member's_sign": {"agree": 20, "disagree": 0}, "on_each_pair's_order": {"agree": 159, "disagree": 0, "too_close_to_tell": 31}, "mean_difference": 0.12, "mean_absolute_difference_as_percent_of_the_mean_size": 6.1, "mean_absolute_difference_in_changes_between_members_as_percent_of_their_mean_size": 10.9}}}, {"quantity": "the (+1/0) level, in eV above the middle of each method's own gap", "methods_and_checks": ["Plane-wave DFT, of single defects or pairs in free-standing monolayers, in cells of 72 to 252 sites at Γ, with no spin–orbit coupling. Each charge's lowest shape and spin was searched for, and charged cells are corrected to a lone defect. HSE06, r²SCAN+rVV10 and rev-vdW-DF2 are relaxed on their own lattices. The screened hybrid, whose exact exchange follows the sheet's screening, is a single point on HSE06's structure. X_Y is X on a site of Y, v a vacancy, ad an adatom and i an interstitial. The levels missed their lab check, by about 15% of the gap against 12 that were measured on substrates, and ordered those no better than chance. HSE06's type of doping was right in 24 of 26 cases. No formation energy was checked against a measurement."], "members": [{"member": "Pd_S in MoS₂", "note": "No such level was found in or near the gap."}, {"member": "Pd_S in WS₂", "note": "No such level was found in or near the gap."}, {"member": "Pd_Se in WSe₂", "note": "No such level was found in or near the gap."}, {"member": "Pd_Se in MoSe₂", "note": "No such level was found in or near the gap."}, {"member": "Pd_Te in MoTe₂", "note": "HSE06's gap is 1.57 eV.", "HSE06": -0.96, "screened hybrid": -0.87}, {"member": "Pd_N in h-BN", "note": "HSE06's gap is 5.67 eV.", "HSE06": -0.44, "screened hybrid": -0.27, "r²SCAN+rVV10": -0.81, "rev-vdW-DF2": -0.64}, {"member": "Pd_Se in InSe", "note": "HSE06's gap is 2.27 eV. In HSE06 and the screened hybrid the perfect sheet's own level for trapped holes is deeper than this one or within 0.2 eV of it, so in this step the defect holds them little better, if at all.", "HSE06": -1.22, "screened hybrid": -1.24, "r²SCAN+rVV10": -1.25, "rev-vdW-DF2": -0.97}, {"member": "Pd_S in HfS₂", "note": "HSE06's gap is 2.18 eV. In HSE06 the charge +1 is never the lowest (negative U).", "HSE06": -0.44, "screened hybrid": -0.54, "r²SCAN+rVV10": -0.59, "rev-vdW-DF2": -0.62}, {"member": "Pd_S in ZrS₂", "note": "HSE06's gap is 2.05 eV. In HSE06 the charge +1 is never the lowest (negative U).", "HSE06": -0.22, "screened hybrid": -0.33, "r²SCAN+rVV10": -0.37, "rev-vdW-DF2": -0.42}, {"member": "Pd_Se in HfSe₂", "note": "HSE06's gap is 1.36 eV. In HSE06 the charge +1 is never the lowest (negative U).", "HSE06": -0.69, "screened hybrid": -0.78}, {"member": "Pd_Se in ZrSe₂", "note": "HSE06's gap is 1.21 eV.", "HSE06": -0.47, "screened hybrid": -0.56, "r²SCAN+rVV10": -0.57}, {"member": "Pd_Se in PtSe₂", "note": "HSE06's gap is 1.98 eV.", "HSE06": -1.1, "screened hybrid": -1.06, "r²SCAN+rVV10": -1.08, "rev-vdW-DF2": -0.97}, {"member": "Pd_S in PtS₂", "note": "HSE06's gap is 2.69 eV.", "HSE06": -1.25, "screened hybrid": -1.24, "r²SCAN+rVV10": -1.2, "rev-vdW-DF2": -1.12}, {"member": "Pd_S in SnS₂", "note": "HSE06's gap is 2.52 eV.", "HSE06": -0.49, "screened hybrid": -0.53, "r²SCAN+rVV10": -0.61, "rev-vdW-DF2": -0.58}, {"member": "Pd_Se in SnSe₂", "note": "HSE06's gap is 1.52 eV. At the charge +1 the same atoms were 1.0 eV lower as another defect, in r²SCAN+rVV10's rough search, which isn't counted. At the charge 0 the same atoms were 1.0 eV lower as another defect, in HSE06, which isn't counted. In HSE06 the charge +1 is never the lowest (negative U).", "HSE06": -0.39, "screened hybrid": -0.43, "r²SCAN+rVV10": -0.51, "rev-vdW-DF2": -0.49}, {"member": "Pd_Se in PdSe₂", "note": "No such level was found in or near the gap."}, {"member": "Pd_Se in GaSe", "note": "HSE06's gap is 2.85 eV. In HSE06 and the screened hybrid the perfect sheet's own level for trapped holes is deeper than this one or within 0.2 eV of it, so in this step the defect holds them little better, if at all. At the charge 0 the same atoms were 0.1 eV lower as another defect, in HSE06, which isn't counted.", "HSE06": -1.54, "screened hybrid": -1.55, "r²SCAN+rVV10": -1.53, "rev-vdW-DF2": -1.19}, {"member": "Pd_S in GaS", "note": "HSE06's gap is 3.24 eV. At the charge 0 the same atoms were 0.1 eV lower as another defect, in HSE06, which isn't counted.", "HSE06": -1.67, "screened hybrid": -1.68, "r²SCAN+rVV10": -1.62, "rev-vdW-DF2": -1.47}, {"member": "Pd_Se in SnSe", "note": "HSE06's gap is 1.60 eV.", "HSE06": -0.77, "screened hybrid": -0.84}, {"member": "Pd_S in PdS₂", "note": "No such level was found in or near the gap."}], "agreement": {"margin": 0.1, "all methods": {"on_each_member's_sign": {"agree": 14, "disagree": 0}, "on_each_pair's_order": {"agree": 72, "disagree": 4, "too_close_to_tell": 15}}, "screened hybrid against HSE06": {"on_each_member's_sign": {"agree": 14, "disagree": 0}, "on_each_pair's_order": {"agree": 75, "disagree": 0, "too_close_to_tell": 16}, "mean_difference": -0.0193, "mean_absolute_difference_as_percent_of_the_mean_size": 7.6, "mean_absolute_difference_in_changes_between_members_as_percent_of_their_mean_size": 16.4}, "r²SCAN+rVV10 against HSE06": {"on_each_member's_sign": {"agree": 11, "disagree": 0}, "on_each_pair's_order": {"agree": 43, "disagree": 0, "too_close_to_tell": 12}, "mean_difference": -0.0827, "mean_absolute_difference_as_percent_of_the_mean_size": 12.7, "mean_absolute_difference_in_changes_between_members_as_percent_of_their_mean_size": 22.8}, "rev-vdW-DF2 against HSE06": {"on_each_member's_sign": {"agree": 10, "disagree": 0}, "on_each_pair's_order": {"agree": 35, "disagree": 0, "too_close_to_tell": 10}, "mean_difference": 0.029, "mean_absolute_difference_as_percent_of_the_mean_size": 20.9, "mean_absolute_difference_in_changes_between_members_as_percent_of_their_mean_size": 38.8}}}, {"quantity": "the (0/-1) level, in eV above the middle of each method's own gap", "methods_and_checks": ["Plane-wave DFT, of single defects or pairs in free-standing monolayers, in cells of 72 to 252 sites at Γ, with no spin–orbit coupling. Each charge's lowest shape and spin was searched for, and charged cells are corrected to a lone defect. HSE06, r²SCAN+rVV10 and rev-vdW-DF2 are relaxed on their own lattices. The screened hybrid, whose exact exchange follows the sheet's screening, is a single point on HSE06's structure. X_Y is X on a site of Y, v a vacancy, ad an adatom and i an interstitial. The levels missed their lab check, by about 15% of the gap against 12 that were measured on substrates, and ordered those no better than chance. HSE06's type of doping was right in 24 of 26 cases. No formation energy was checked against a measurement."], "members": [{"member": "Pd_S in MoS₂", "note": "HSE06's gap is 2.22 eV.", "HSE06": 1.04, "screened hybrid": 1.06, "r²SCAN+rVV10": 1.01, "rev-vdW-DF2": 1.0}, {"member": "Pd_S in WS₂", "note": "HSE06's gap is 2.36 eV.", "HSE06": 1.17, "screened hybrid": 1.18, "r²SCAN+rVV10": 1.14, "rev-vdW-DF2": 1.09}, {"member": "Pd_Se in WSe₂", "note": "HSE06's gap is 2.08 eV.", "HSE06": 0.95, "screened hybrid": 0.96, "r²SCAN+rVV10": 0.94, "rev-vdW-DF2": 0.9}, {"member": "Pd_Se in MoSe₂", "note": "HSE06's gap is 1.98 eV.", "HSE06": 0.8, "screened hybrid": 0.84, "r²SCAN+rVV10": 0.83, "rev-vdW-DF2": 0.82}, {"member": "Pd_Te in MoTe₂", "note": "HSE06's gap is 1.57 eV.", "HSE06": 0.47, "screened hybrid": 0.55, "r²SCAN+rVV10": 0.52, "rev-vdW-DF2": 0.59}, {"member": "Pd_N in h-BN", "note": "HSE06's gap is 5.67 eV.", "HSE06": 2.1, "screened hybrid": 2.49, "r²SCAN+rVV10": 1.87, "rev-vdW-DF2": 1.76}, {"member": "Pd_Se in InSe", "note": "HSE06's gap is 2.27 eV.", "HSE06": 1.37, "screened hybrid": 1.37, "r²SCAN+rVV10": 1.32}, {"member": "Pd_S in HfS₂", "note": "No such level was found in or near the gap."}, {"member": "Pd_S in ZrS₂", "note": "No such level was found in or near the gap."}, {"member": "Pd_Se in HfSe₂", "note": "No such level was found in or near the gap."}, {"member": "Pd_Se in ZrSe₂", "note": "No such level was found in or near the gap."}, {"member": "Pd_Se in PtSe₂", "note": "HSE06's gap is 1.98 eV.", "HSE06": 1.06, "screened hybrid": 1.11, "r²SCAN+rVV10": 1.08}, {"member": "Pd_S in PtS₂", "note": "HSE06's gap is 2.69 eV.", "HSE06": 1.28, "screened hybrid": 1.27, "r²SCAN+rVV10": 1.27, "rev-vdW-DF2": 1.22}, {"member": "Pd_S in SnS₂", "note": "HSE06's gap is 2.52 eV.", "HSE06": 1.47, "screened hybrid": 1.51}, {"member": "Pd_Se in SnSe₂", "note": "HSE06's gap is 1.52 eV. At the charge 0 the same atoms were 1.0 eV lower as another defect, in HSE06, which isn't counted.", "HSE06": 1.05, "screened hybrid": 1.12}, {"member": "Pd_Se in PdSe₂", "note": "HSE06's gap is 2.21 eV.", "HSE06": 0.92, "screened hybrid": 0.88, "r²SCAN+rVV10": 0.81, "rev-vdW-DF2": 0.77}, {"member": "Pd_Se in GaSe", "note": "HSE06's gap is 2.85 eV. At the charge 0 the same atoms were 0.1 eV lower as another defect, in HSE06, which isn't counted.", "HSE06": 1.27, "screened hybrid": 1.25, "r²SCAN+rVV10": 1.2, "rev-vdW-DF2": 1.28}, {"member": "Pd_S in GaS", "note": "HSE06's gap is 3.24 eV. At the charge 0 the same atoms were 0.1 eV lower as another defect, in HSE06, which isn't counted.", "HSE06": 1.49, "screened hybrid": 1.48, "r²SCAN+rVV10": 1.44, "rev-vdW-DF2": 1.35}, {"member": "Pd_Se in SnSe", "note": "HSE06's gap is 1.60 eV.", "HSE06": 0.49, "screened hybrid": 0.43, "r²SCAN+rVV10": 0.46, "rev-vdW-DF2": 0.46}, {"member": "Pd_S in PdS₂", "note": "HSE06's gap is 2.19 eV.", "HSE06": 1.12, "screened hybrid": 1.08, "r²SCAN+rVV10": 0.98, "rev-vdW-DF2": 0.92}], "agreement": {"margin": 0.1, "all methods": {"on_each_member's_sign": {"agree": 16, "disagree": 0}, "on_each_pair's_order": {"agree": 94, "disagree": 0, "too_close_to_tell": 26}}, "screened hybrid against HSE06": {"on_each_member's_sign": {"agree": 16, "disagree": 0}, "on_each_pair's_order": {"agree": 99, "disagree": 0, "too_close_to_tell": 21}, "mean_difference": 0.0331, "mean_absolute_difference_as_percent_of_the_mean_size": 4.9, "mean_absolute_difference_in_changes_between_members_as_percent_of_their_mean_size": 20.5}, "r²SCAN+rVV10 against HSE06": {"on_each_member's_sign": {"agree": 14, "disagree": 0}, "on_each_pair's_order": {"agree": 77, "disagree": 0, "too_close_to_tell": 14}, "mean_difference": -0.0471, "mean_absolute_difference_as_percent_of_the_mean_size": 5.5, "mean_absolute_difference_in_changes_between_members_as_percent_of_their_mean_size": 17.6}, "rev-vdW-DF2 against HSE06": {"on_each_member's_sign": {"agree": 12, "disagree": 0}, "on_each_pair's_order": {"agree": 53, "disagree": 0, "too_close_to_tell": 13}, "mean_difference": -0.0783, "mean_absolute_difference_as_percent_of_the_mean_size": 9.5, "mean_absolute_difference_in_changes_between_members_as_percent_of_their_mean_size": 27.0}}}]}